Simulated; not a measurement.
{"formula": "BaTe2", "space_group": "I4/mcm", "property": "point defect", "of": {"defect": "Ba vacancy"}, "method": {"name": "HSE06 supercell at one k-point, with the atoms held where r²SCAN+rVV10 left them after a search in PBEsol, and corrected for its size", "program": "VASP 6.6.1, with our DFT code for the band gap and the permittivities, and pydefect 0.10.1 for the correction", "known_error": "This sort of defect wasn't checked systematically, but donors' levels deeper than 0.1 eV were 0.3 eV from measured ones on average, and anion vacancies' 0.5 eV."}, "notes": ["Charges from +2 to −2 were calculated, in a supercell of 48 atoms whose images lie 13.5 Å apart. There, at one mean-value k-point, away from Γ, VASP relaxed 16 defect structures with PBEsol, and then, with r²SCAN+rVV10, the best at each charge that the defect held. A relaxation stops, often at its first step in the second functional, once it is predicted to gain under 4 meV more in the first or 8 meV in the second, and that gain is counted. One that runs out of steps may have up to 50 meV left. The size correction (after Kumagai and Oba) uses a static permittivity of 9.6 to 11.8 by axis.", "The remaining notes are on the crystal's structure and ground state.", "Without spin–orbit coupling, a narrow gap in r²SCAN+rVV10 of a compound of Sb, Te, Hg or Tl can be too wide as well as too narrow."], "caution": "Some of these results are doubtful; see the notes after them.", "values": {"host_band_gap_eV": 1.12, "stable_charges": [0, -1, -2], "further_charges_may_be_stable": true, "transition_levels": [{"charges": "0/-1", "above_valence_band_eV": null, "below_conduction_band_eV": null}, {"charges": "-1/-2", "above_valence_band_eV": null, "below_conduction_band_eV": null}]}, "structure": {"cell": {"a": 7.204, "c": 8.925}, "sites": [["Ba", "4a", 0, 0, 0.25], ["Te", "8h", 0.1368, 0.6368, 0]], "relaxed_in": "r²SCAN+rVV10", "starting_structure": "a calculated one from the Materials Project"}, "ground_state": {"method": "r²SCAN+rVV10", "program": "our DFT code", "energy_above_hull_meV_per_atom": 0, "magnetic_order": "none"}, "notes_on_the_results": {"notes": ["VASP then ran HSE06 on four of the defect's structures and on the perfect cell, with the atoms held. Those are the states that were stable in r²SCAN or might become so, and the hybrid hasn't tested any other charge. The valence-band top is the perfect cell's highest level, moved by r²SCAN's step from its k-point to the true top, and the gap of 1.1 eV is HSE06's by our DFT code. These values leave out spin–orbit coupling, which narrows the ground state's gap by 0.05 eV.", "A carrier is widely spread in the hybrid. In so small a cell its exchange with itself and the size correction then make its level too deep, so that isn't settled. In our tests such acceptors came out 0.15 to 0.35 eV deeper than measured.", "As the Fermi level rises through the gap, the defect's charge goes from 0 to −1, then −2. (0/−1) isn't settled: at a charge of 0, a further hole may well be held like the one before it, but this method can't show by how much. (−1/−2) isn't settled, and came out 0.11 eV above the valence-band top and 1.01 eV below the conduction-band bottom. It isn't known whether the defect can turn positive.", "Counting from the valence-band top, the study from r²SCAN+rVV10's energies, in the same gap, has (0/−1) shallow, about 0.044 eV from the valence-band top by a hydrogen-like model; (−1/−2) shallow, about 0.18 eV from the valence-band top by a hydrogen-like model.", "At a charge of −1, with one unpaired electron, its 8 nearest Te (at first 3.58 Å away) move by under 0.05 Å on average. At a charge of −2, its 8 nearest Te (at first 3.58 Å away) move by up to 0.2 Å outwards and 0.3 Å inwards.", "At a charge of −1 a carrier has a wide orbital, which in so small a cell gains up to 0.07 eV too much by exchange with itself, so it may be bound that much less.", "These further numbers aren't settled. By HSE06's own states, at 0, −1 and −2, (0/−1) lies 0.10 eV inside the valence band. The energy of so spread a hole depends on the cell. At its one k-point, the perfect crystal's highest filled level lies 0.47 eV below the valence-band top, and the hole gains up to 0.07 eV by exchange with itself.", "The study in r²SCAN has these doubts, which the hybrid hasn't tested. Two or more of the vacancy's holes can bond the anions around it in many ways, and the search began from few of those. In our tests on cations' vacancies a wider one lowered some states by over 1 eV, and changed the stable charges of 25 of 38, mostly by adding a positive one low in the gap. So at the charges that hold that many holes the energy may be too high, and a stable charge or a level may be missing or wrong.", "The remaining notes are on the crystal's structure and ground state.", "Learned potentials relaxed some other structures of this formula and put them higher, and DFT didn't calculate them, so one may still be lower."]}, "run_times": {"this_property": ["Our DFT code, r²SCAN single point, 2 runs (6 atoms): 7 s (75 k-points) and 7 s (192 k-points) on 4 vCPUs (AMD EPYC).", "Our DFT code, r²SCAN single point with band energies, 3 runs (6 atoms, 5×5×5 k-mesh): from 7 s (bands at 11 k-points) to 12 s (bands at 59 k-points) on 4 vCPUs (AMD EPYC), summing to 27 s.", "Our DFT code, HSE06 single point with band energies (6 atoms, 75 k-points, bands at 5 k-points): 80 s on 16 vCPUs (AMD EPYC).", "Our DFT code, r²SCAN DFPT Γ-point phonons, permittivity and Born charges with their ground state (6 atoms, 75 k-points, 7×7×7 k-mesh for the density and further k-points of its own for the field's response): 44 s on 16 vCPUs (AMD EPYC).", "pydefect, finite-size charge corrections, 19 runs: 1 to 3 s each on 4 vCPUs, summing to 37 s.", "Its runs, timed or not, include those on the perfect crystal, and the semilocal search for the defect's structures."]}}